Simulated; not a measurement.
{"formula": "DyCl3", "space_group": "Cmcm", "property": "Seebeck coefficient against doping and temperature", "of": {"carriers": "holes"}, "method": {"name": "Boltzmann equation at a constant relaxation time, on HSE06's bands without spin–orbit coupling, as our own script fitted them to its levels and r²SCAN's", "program": "Our DFT code and BoltzTraP2 26.3.1", "known_error": "In our only tests with gaps over 1 eV in r²SCAN, on three oxides and TiCoSb, whose gaps reach 2.2 eV, it fell short of all 14 measured coefficients, typically by a third. Those tests were with spin–orbit coupling. Our checks add no k-points between the lines that a note describes, so a value can occasionally be off by several times what they show, above all where many bands cross near an edge, as in a supercell."}, "notes": ["Each mass is that of one parabolic band with as many holes and the same conductivity or Seebeck coefficient.", "The values without an axis are for grains of all orientations side by side.", "While one sign of carrier conducts, the coefficient depends on how the relaxation time changes with energy, and not on its length. The second set of values has scattering in proportion to the density of states, which in doped crystals missed measurements by more, nearly always falling short, and sometimes had the wrong sign.", "Doping only moves the Fermi level in the static crystal's bands, which is crude at 10²¹ per cm³. Phonon drag and polarons are left out, and whether the crystal can be so doped or so heated isn't calculated.", "The remaining notes are on the crystal's structure and ground state.", "Dy is calculated as trivalent, with its 4f electrons held in the core, so their moment and levels are left out. Its PAW file is pslibrary's, regenerated with an added f projector that was set by agreement with VASP.", "The gap in r²SCAN+rVV10 is usually too narrow, but the 4f levels that are left out, above all Pr's and Tb's, can really lie inside a wide gap, and make the real one narrower still."], "caution": "Some of these results are doubtful; see the notes after them.", "structure": {"cell": {"a": 3.781, "b": 11.759, "c": 8.444}, "sites": [["Dy", "4c", 0, 0.2427, 0.25], ["Cl", "4c", 0, 0.5848, 0.25], ["Cl", "8f", 0, 0.1477, 0.5664]], "relaxed_in": "r²SCAN+rVV10", "starting_structure": "a measured one from the Crystallography Open Database"}, "values": {"net_doping_per_cm3": [1e+18, 1e+19, 1e+20, 1e+21], "seebeck_coefficient_microvolt_per_K": {"300 K": [573, 376, 188, 59], "600 K": [669, 471, 277, 112], "900 K": [728, 530, 334, 157]}, "seebeck_coefficient_with_scattering_by_density_of_states_microvolt_per_K": {"300 K": [522, 325, 140, 23], "600 K": [609, 411, 217, 57], "900 K": [662, 464, 268, 90]}, "seebeck_coefficient_by_axis_microvolt_per_K": {"a": {"300 K": [604, 406, 218, 80], "600 K": [713, 515, 320, 154], "900 K": [785, 587, 391, 211]}, "b": {"300 K": [568, 370, 180, 20], "600 K": [644, 446, 251, 88], "900 K": [716, 518, 323, 167]}, "c": {"300 K": [570, 373, 186, 59], "600 K": [665, 467, 273, 106], "900 K": [719, 521, 324, 142]}}, "conductivity_over_relaxation_time_1e18_per_ohm_m_s": {"300 K": [0.024, 0.24, 2.3, 17], "600 K": [0.02, 0.2, 1.9, 16], "900 K": [0.017, 0.17, 1.6, 14]}, "conductivity_over_relaxation_time_by_axis_1e18_per_ohm_m_s": {"a": {"300 K": [0.0061, 0.062, 0.64, 7.4], "600 K": [0.0069, 0.069, 0.7, 7.5], "900 K": [0.0074, 0.074, 0.74, 7.7]}, "b": {"300 K": [0.0078, 0.078, 0.74, 4.1], "600 K": [0.0058, 0.058, 0.55, 3.5], "900 K": [0.0044, 0.044, 0.43, 3.3]}, "c": {"300 K": [0.057, 0.57, 5.4, 41], "600 K": [0.047, 0.47, 4.5, 37], "900 K": [0.038, 0.38, 3.7, 31]}}, "fermi_level_below_the_valence_band_top_eV": {"300 K": [-0.11, -0.05, 0.02, 0.16], "600 K": [-0.28, -0.16, -0.03, 0.14], "900 K": [-0.47, -0.3, -0.11, 0.11]}, "conductivity_mass_in_electron_masses": {"300 K": [1.2, 1.2, 1.2, 1.6], "600 K": [1.4, 1.4, 1.5, 1.8], "900 K": [1.7, 1.7, 1.7, 2.0]}, "seebeck_mass_in_electron_masses": {"300 K": [1.9, 1.9, 1.9, 2.0], "600 K": [1.9, 1.9, 2.0, 2.1], "900 K": [2.1, 2.1, 2.1, 2.2]}, "highest_power_factor_over_relaxation_time_1e10_W_per_m_K2_s": {"300 K": 8.5, "600 K": 21, "900 K": 35}, "doping_at_that_power_factor_per_cm3": {"300 K": 2e+20, "600 K": 5e+20, "900 K": 1e+21}, "seebeck_coefficient_at_that_power_factor_microvolt_per_K": {"300 K": 138, "600 K": 150, "900 K": 157}, "gap_of_these_bands_eV": 4.8}, "ground_state": {"method": "r²SCAN+rVV10", "program": "our DFT code", "energy_above_hull_meV_per_atom": 0, "magnetic_order_without_4f_moments": "none"}, "notes_on_the_results": {"notes": ["The bands are r²SCAN's, corrected by a fit to HSE06's own levels at 60 k-points. Near the edges the fit misses a point that is left out of it by about 2 meV, on average.", "The bands have a gap of 4.80 eV, against a gap of 4.00 eV in r²SCAN. The 4f electrons of Dy are held in the core. That leaves out their moments, which would scatter the carriers, and their levels, which may lie in the gap and trap them.", "Within 0.3 eV of their top, the valence bands have maxima at Γ (one valley) and at the zone-boundary point k = (0, 1, 0) (one valley, 0.28 eV lower). Here k is in the reciprocal axes of the conventional cell. Valleys with a barrier of under 15 meV between them count as one. Where two bands cross, the interpolation can make the crossing look like a valley.", "These bands leave out spin–orbit coupling, which our DFT code can't give with the PAW files that we made to hold 4f in the core. It would change the coefficient wherever it splits or moves a band's edge. In VASP's r²SCAN, the bands have a gap of 3.99 eV with it, and a gap of 4.02 eV without.", "The sums count the calculated bands' states within 1.2 eV of the band edges, with BoltzTraP2's limit on the Fermi function's argument (fd._FD_XMAX) set to 60. For the second set, our script finds the mean squared velocity at each energy in bins of 0.005 meV, on up to eight randomly shifted k-meshes.", "BoltzTraP2 interpolated the bands from 600 k-points that symmetry leaves distinct, and misses further points near the edges by about 1 meV. The crystal's lattice planes lie up to 8.4 Å apart, so each k-point near a band edge was put on a line of 16 across the zone, at right angles to those planes. As a check, the sums were repeated with lines of half as many, and with a Fourier series that is smoother from one line to the next, each time with other random shifts. That changes the given tables of Seebeck coefficients and conductivities by 1% or less, with a coefficient's size taken as at least 86 μV/K and at most 500.", "The highest power factor is sought among the dopings of 10¹⁷ to 10²¹ per cm³ that give the coefficient the carriers' own sign, and leave the Fermi level within 0.5 eV of the gap. At 900 K it is still rising at one of those limits."]}, "run_times": {"this_property": ["Our DFT code, r²SCAN single point, 2 runs (8 atoms): 7 s (48 k-points) and 9 s (240 k-points) on 4 vCPUs (AMD EPYC).", "Our DFT code, r²SCAN single point with band energies, 7 runs (8 atoms, 48 k-points): from 6 s (bands at 9 k-points) to 12 s (bands at 82 k-points) on 4 vCPUs (AMD EPYC), summing to 63 s.", "Gaussian-process model of a hybrid's correction to the bands, 3 runs: 1 to 2 s each on 4 vCPUs (Intel Xeon), summing to 5 s.", "Our DFT code, HSE06 single point with band energies, 2 runs (8 atoms, 45 k-points, light settings): 2.1 min (bands at 20 k-points) and 2.4 min (bands at 28 k-points) on 16 vCPUs (AMD EPYC).", "Our DFT code, r²SCAN single point with band energies, 2 runs (8 atoms, 48 k-points): 20 s (bands at 214 k-points) and 21 s (bands at 213 k-points) on 16 vCPUs (Intel Xeon).", "BoltzTraP2, band interpolation and Boltzmann transport, 3 runs (8 atoms, 9 bands): from 32 s (420 irreducible k-points) to 38 s (600 irreducible k-points) on 4 vCPUs (Intel Xeon), summing to 1.8 min.", "BoltzTraP2, band interpolation and search for valleys (8 atoms, 9 bands, 179 irreducible k-points): 3 s on 4 vCPUs (Intel Xeon).", "Together these used 94 vCPU-minutes."]}}